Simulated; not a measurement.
{"formula": "PtHg2", "space_group": "P4/mmm", "property": "sound and Debye temperature", "units": {"Debye temperature": "K", "longitudinal speed of sound": "km/s", "transverse speed of sound": "km/s"}, "notes": ["The starting structure is a measured one from the Crystallography Open Database, with 3 atoms in the primitive cell.", "A method without structure_from relaxed the crystal itself. Its time sums all of its runs on this crystal, with any search of magnetic orders. A method with structure_from starts from that ground state, whose runs its time leaves out, and so does one with relaxed_again_from, which then relaxes the crystal by its own method. Runs on elements and free atoms, which many crystals share, are mostly left out too. Machines differ, so like runs' times can differ severalfold. K-points are counted before symmetry."], "notes_on_several_methods": [{"methods": ["B3LYP, from the polycrystal's moduli", "PBE0, from the polycrystal's moduli", "r²SCAN0, from the polycrystal's moduli", "r²SCANh, from the polycrystal's moduli"], "note": "With unscreened exchange a metal's shear constants may be further off."}], "calculated": {"the local density approximation": [{"method": "LDA, from the elastic constants", "program": "our DFT code", "structure_from": "LDA", "calculation": "Christoffel's equation for sound", "values": {"longitudinal speed of sound": 3.26, "transverse speed of sound": 1.46, "Debye temperature": 174}, "vCPU_hours": 0.16, "longest_run": "Our DFT code, LDA relaxation in a fixed cell for the elastic constants (3 atoms, 6,400 k-points, 1 step): 12 s on 16 vCPUs (AMD EPYC)"}], "GGAs": [{"method": "AM05, from the elastic constants", "program": "VASP 6.6.1", "structure_from": "AM05", "calculation": "Christoffel's equation for sound", "values": {"longitudinal speed of sound": 3.12, "transverse speed of sound": 1.44, "Debye temperature": 169}}, {"method": "BLYP, from the elastic constants", "program": "our DFT code", "structure_from": "BLYP", "calculation": "Christoffel's equation for sound", "values": {"longitudinal speed of sound": 2.49, "transverse speed of sound": 1.07, "Debye temperature": 118}, "vCPU_hours": 0.16, "longest_run": "Our DFT code, BLYP relaxation in a fixed cell for the elastic constants (3 atoms, 5,400 k-points, 1 step): 12 s on 16 vCPUs (Intel Xeon)"}, {"method": "PBE, from the elastic constants", "program": "our DFT code", "structure_from": "PBE", "calculation": "Christoffel's equation for sound", "values": {"longitudinal speed of sound": 2.9, "transverse speed of sound": 1.35, "Debye temperature": 155}, "vCPU_hours": 0.12, "longest_run": "Our DFT code, PBE relaxation in a fixed cell for the elastic constants (3 atoms, 5,625 k-points, 1 step): 8 s on 16 vCPUs (AMD EPYC)"}, {"method": "PBEsol, from the elastic constants", "program": "our DFT code", "structure_from": "PBEsol", "calculation": "Christoffel's equation for sound", "values": {"longitudinal speed of sound": 3.16, "transverse speed of sound": 1.45, "Debye temperature": 170}, "vCPU_hours": 0.15, "longest_run": "Our DFT code, PBEsol relaxation in a fixed cell for the elastic constants (3 atoms, 6,400 k-points, 1 step): 10 s on 16 vCPUs (AMD EPYC)"}, {"method": "revPBE, from the elastic constants", "program": "our DFT code", "structure_from": "revPBE", "calculation": "Christoffel's equation for sound", "values": {"longitudinal speed of sound": 2.77, "transverse speed of sound": 1.31, "Debye temperature": 149}, "vCPU_hours": 0.15, "longest_run": "Our DFT code, revPBE relaxation in a fixed cell for the elastic constants (3 atoms, 5,625 k-points, 1 step): 11 s on 16 vCPUs (AMD EPYC)"}, {"method": "RPBE, from the elastic constants", "program": "our DFT code", "structure_from": "RPBE", "calculation": "Christoffel's equation for sound", "values": {"longitudinal speed of sound": 2.72, "transverse speed of sound": 1.29, "Debye temperature": 146}, "vCPU_hours": 0.13, "longest_run": "Our DFT code, RPBE relaxation in a fixed cell for the elastic constants (3 atoms, 5,625 k-points, 1 step): 9 s on 16 vCPUs (AMD EPYC)"}], "GGAs with dispersion forces": [{"method": "BEEF-vdW, from the elastic constants", "program": "VASP 6.6.1", "structure_from": "BEEF-vdW", "calculation": "Christoffel's equation for sound", "values": {"longitudinal speed of sound": 2.66, "transverse speed of sound": 1.25, "Debye temperature": 141}}, {"method": "optB86b-vdW, from the elastic constants", "program": "VASP 6.6.1", "structure_from": "optB86b-vdW", "calculation": "Christoffel's equation for sound", "values": {"longitudinal speed of sound": 3.02, "transverse speed of sound": 1.38, "Debye temperature": 160}}, {"method": "optB88-vdW, from the elastic constants", "program": "VASP 6.6.1", "structure_from": "optB88-vdW", "calculation": "Christoffel's equation for sound", "values": {"longitudinal speed of sound": 2.89, "transverse speed of sound": 1.3, "Debye temperature": 150}}, {"method": "PBE+D3, from the elastic constants", "program": "our DFT code", "structure_from": "PBE+D3", "calculation": "Christoffel's equation for sound", "values": {"longitudinal speed of sound": 3.07, "transverse speed of sound": 1.43, "Debye temperature": 167}, "vCPU_hours": 0.16, "longest_run": "Our DFT code, PBE+D3 relaxation in a fixed cell for the elastic constants (3 atoms, 6,400 k-points, 1 step): 10 s on 16 vCPUs (Intel Xeon)"}, {"method": "rev-vdW-DF2, from the elastic constants", "program": "VASP 6.6.1", "structure_from": "rev-vdW-DF2", "calculation": "Christoffel's equation for sound", "values": {"longitudinal speed of sound": 2.99, "transverse speed of sound": 1.36, "Debye temperature": 158}}, {"method": "revPBE+D3, from the elastic constants", "program": "our DFT code", "structure_from": "revPBE+D3", "calculation": "Christoffel's equation for sound", "values": {"longitudinal speed of sound": 3.1, "transverse speed of sound": 1.46, "Debye temperature": 171}, "vCPU_hours": 0.21, "longest_run": "Our DFT code, revPBE+D3 relaxation in a fixed cell for the elastic constants (3 atoms, 6,400 k-points, 1 step): 19 s on 16 vCPUs (Intel Xeon)"}, {"method": "rVV10, from the elastic constants", "program": "VASP 6.6.1", "structure_from": "rVV10", "calculation": "Christoffel's equation for sound", "values": {"longitudinal speed of sound": 2.85, "transverse speed of sound": 1.28, "Debye temperature": 145}}, {"method": "vdW-DF-cx, from the elastic constants", "program": "VASP 6.6.1", "structure_from": "vdW-DF-cx", "calculation": "Christoffel's equation for sound", "values": {"longitudinal speed of sound": 3.11, "transverse speed of sound": 1.42, "Debye temperature": 166}}, {"method": "vdW-DF2, from the elastic constants", "program": "VASP 6.6.1", "structure_from": "vdW-DF2", "calculation": "Christoffel's equation for sound", "values": {"longitudinal speed of sound": 2.31, "transverse speed of sound": 0.916, "Debye temperature": 98.0}}, {"method": "vdW-DF3-opt2, from the elastic constants", "program": "VASP 6.6.1", "structure_from": "vdW-DF3-opt2", "calculation": "Christoffel's equation for sound", "values": {"longitudinal speed of sound": 3.01, "transverse speed of sound": 1.37, "Debye temperature": 159}}], "meta-GGAs": [{"method": "LAK, from the elastic constants", "program": "VASP 6.6.1", "structure_from": "LAK", "calculation": "Christoffel's equation for sound", "values": {"longitudinal speed of sound": 2.53, "transverse speed of sound": 1.12, "Debye temperature": 125}}, {"method": "MS2, from the elastic constants", "program": "VASP 6.6.1", "structure_from": "MS2", "calculation": "Christoffel's equation for sound", "values": {"longitudinal speed of sound": 3.2, "transverse speed of sound": 1.47, "Debye temperature": 173}}, {"method": "OFR2, from the elastic constants", "program": "VASP 6.6.1", "structure_from": "OFR2", "calculation": "Christoffel's equation for sound", "values": {"longitudinal speed of sound": 3.09, "transverse speed of sound": 1.39, "Debye temperature": 163}}, {"method": "revTPSS, from the elastic constants", "program": "VASP 6.6.1", "structure_from": "revTPSS", "calculation": "Christoffel's equation for sound", "values": {"longitudinal speed of sound": 3.17, "transverse speed of sound": 1.47, "Debye temperature": 172}}, {"method": "r²SCAN+D3, from the elastic constants", "program": "our DFT code", "structure_from": "r²SCAN+D3", "calculation": "Christoffel's equation for sound", "values": {"longitudinal speed of sound": 3.14, "transverse speed of sound": 1.43, "Debye temperature": 168}, "vCPU_hours": 0.4, "longest_run": "Our DFT code, r²SCAN+D3 relaxation in a fixed cell for the elastic constants (3 atoms, 6,400 k-points, 1 step): 46 s on 16 vCPUs (Intel Xeon)"}, {"method": "r²SCAN+D4, from the elastic constants", "program": "our DFT code", "structure_from": "r²SCAN+D4", "calculation": "Christoffel's equation for sound", "values": {"longitudinal speed of sound": 3.12, "transverse speed of sound": 1.42, "Debye temperature": 166}, "vCPU_hours": 0.48, "longest_run": "Our DFT code, r²SCAN+D4 relaxation in a fixed cell for the elastic constants (3 atoms, 6,400 k-points, 1 step): 28 s on 16 vCPUs (AMD EPYC)"}, {"method": "r²SCAN+rVV10, from the elastic constants", "program": "our DFT code", "structure_from": "r²SCAN+rVV10", "calculation": "Christoffel's equation for sound", "values": {"longitudinal speed of sound": 3.16, "transverse speed of sound": 1.43, "Debye temperature": 168}, "vCPU_hours": 0.56, "longest_run": "Our DFT code, r²SCAN+rVV10 relaxation in a fixed cell for the elastic constants (3 atoms, 6,400 k-points, 1 step): 44 s on 16 vCPUs (Intel Xeon)"}, {"method": "r²SCAN, from the elastic constants", "program": "our DFT code", "structure_from": "r²SCAN", "calculation": "Christoffel's equation for sound", "values": {"longitudinal speed of sound": 3.06, "transverse speed of sound": 1.4, "Debye temperature": 163}, "vCPU_hours": 0.39, "longest_run": "Our DFT code, r²SCAN relaxation in a fixed cell for the elastic constants (3 atoms, 6,400 k-points, 1 step): 35 s on 16 vCPUs (AMD EPYC)"}, {"method": "r²SCAN, from the elastic constants", "program": "VASP 6.6.1", "structure_from": "r²SCAN", "calculation": "Christoffel's equation for sound", "values": {"longitudinal speed of sound": 3.05, "transverse speed of sound": 1.38, "Debye temperature": 161}}, {"method": "SCAN, from the elastic constants", "program": "VASP 6.6.1", "structure_from": "SCAN", "calculation": "Christoffel's equation for sound", "values": {"longitudinal speed of sound": 3.07, "transverse speed of sound": 1.36, "Debye temperature": 159}}], "hybrid functionals": [{"method": "B3LYP, from the polycrystal's moduli", "program": "our DFT code", "structure_from": "B3LYP", "calculation": "small strains in a hybrid", "notes": ["Our DFT code strained the relaxed crystal in B3LYP. Its stresses are corrected for a coarse k-mesh by runs of r²SCAN."], "values": {"Debye temperature": 163}, "vCPU_hours": 4.7, "longest_run": "Our DFT code, B3LYP single point for the elastic constants (3 atoms, 686 k-points): 4.6 min on 16 vCPUs (Intel Xeon)", "notes_on_the_results": {"notes": ["With 686 k-points on the coarse mesh in place of 432, the bulk and shear moduli are 76.0 and 26.6 GPa, and single strains' stiffnesses move by up to 5%."]}}, {"method": "HSE06+D3, from the polycrystal's moduli", "program": "our DFT code", "structure_from": "HSE06+D3", "calculation": "small strains in HSE06", "notes": ["Our DFT code strained the relaxed crystal in HSE06+D3. Its stresses are corrected for a coarse k-mesh by runs of r²SCAN+rVV10."], "values": {"Debye temperature": 189}, "vCPU_hours": 2.8, "longest_run": "Our DFT code, HSE06+D3 relaxation in a fixed cell for the elastic constants (3 atoms, 539 k-points, 1 step): 95 s on 16 vCPUs (AMD EPYC)", "notes_on_the_results": {"notes": ["With 686 k-points on the coarse mesh in place of 539, the bulk and shear moduli are 118 and 37.0 GPa, and single strains' stiffnesses move by up to 5%."]}}, {"method": "HSE06, from the polycrystal's moduli", "program": "our DFT code", "structure_from": "HSE06", "calculation": "small strains in HSE06", "notes": ["Our DFT code strained the relaxed crystal in HSE06. Its stresses are corrected for a coarse k-mesh by runs of r²SCAN."], "values": {"Debye temperature": 176}, "vCPU_hours": 2.5, "longest_run": "Our DFT code, HSE06 relaxation in a fixed cell for the elastic constants (3 atoms, 539 k-points, 1 step): 77 s on 16 vCPUs (AMD EPYC)", "notes_on_the_results": {"notes": ["With 512 k-points on the coarse mesh in place of 539, the bulk and shear moduli are 98.9 and 32.5 GPa, and single strains' stiffnesses move by up to 5%."]}}, {"method": "HSEsol, from the polycrystal's moduli", "program": "our DFT code", "structure_from": "HSEsol", "calculation": "small strains in a hybrid", "notes": ["Our DFT code strained the relaxed crystal in HSEsol. Its stresses are corrected for a coarse k-mesh by runs of r²SCAN."], "values": {"Debye temperature": 184}, "vCPU_hours": 4.0, "longest_run": "Our DFT code, HSEsol single point for the elastic constants (3 atoms, 686 k-points): 2.5 min on 16 vCPUs (AMD EPYC)", "notes_on_the_results": {"notes": ["With 686 k-points on the coarse mesh in place of 539, the bulk and shear moduli are 114 and 34.7 GPa, and single strains' stiffnesses move by up to 6%."]}}, {"method": "PBE0, from the polycrystal's moduli", "program": "our DFT code", "structure_from": "PBE0", "calculation": "small strains in a hybrid", "notes": ["Our DFT code strained the relaxed crystal in PBE0. Its stresses are corrected for a coarse k-mesh by runs of r²SCAN."], "values": {"Debye temperature": 182}, "vCPU_hours": 3.5, "longest_run": "Our DFT code, PBE0 single point for the elastic constants (3 atoms, 512 k-points): 1.8 min on 16 vCPUs (AMD EPYC)", "notes_on_the_results": {"notes": ["With 512 k-points on the coarse mesh in place of 539, the bulk and shear moduli are 102 and 35.1 GPa, and single strains' stiffnesses move by up to 17%."]}}, {"method": "r²SCAN0, from the polycrystal's moduli", "program": "our DFT code", "structure_from": "r²SCAN0", "calculation": "small strains in a hybrid", "notes": ["Our DFT code strained the relaxed crystal in r²SCAN0. Its stresses are corrected for a coarse k-mesh by runs of r²SCAN."], "caution": "Some of these results are doubtful; see the notes after them.", "values": {"Debye temperature": 185}, "vCPU_hours": 3.7, "longest_run": "Our DFT code, r²SCAN0 relaxation in a fixed cell for the elastic constants (3 atoms, 539 k-points, 1 step): 2.1 min on 16 vCPUs (Intel Xeon)", "notes_on_the_results": {"notes": ["r²SCAN has next to no gap there, so that correction is rough.", "With 686 k-points on the coarse mesh in place of 539, the bulk and shear moduli are 109 and 34.2 GPa, and single strains' stiffnesses move by up to 10%."]}}, {"method": "r²SCANh, from the polycrystal's moduli", "program": "our DFT code", "structure_from": "r²SCANh", "calculation": "small strains in a hybrid", "notes": ["Our DFT code strained the relaxed crystal in r²SCANh. Its stresses are corrected for a coarse k-mesh by runs of r²SCAN."], "values": {"Debye temperature": 175}, "vCPU_hours": 4.4, "longest_run": "Our DFT code, r²SCANh relaxation in a fixed cell for the elastic constants (3 atoms, 539 k-points, 1 step): 3.8 min on 16 vCPUs (Intel Xeon)", "notes_on_the_results": {"notes": ["With 512 k-points on the coarse mesh in place of 539, the bulk and shear moduli are 105 and 32.0 GPa, and single strains' stiffnesses move by up to 6%."]}}]}}